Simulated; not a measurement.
{"formula": "Gd3Ag3Ge2Si", "space_group": "P-62m", "property": "Bader charges", "method": {"name": "r²SCAN, with Bader's analysis of the density", "program": "our DFT code", "known_error": "In our tests on over 100 crystals, our DFT code's and VASP's mean charges of an element differed by 0.01 e in the median, and by about 0.3 e at most, in perchlorates, where our DFT code's match a calculation with all the electrons."}, "notes": ["A Bader charge is not an oxidation state: in a salt it's usually smaller, and in an alloy it also counts how the atoms share the space.", "Our own script averages the atoms' charges, and gives any maximum of the density on a bond between two like atoms of a non-metal or metalloid to those atoms.", "Electrons between the atoms, as in an electride, count as an atom's unless the density has a maximum there.", "The remaining notes are on the crystal's structure and ground state.", "r²SCAN can choose the wrong magnetic order in a metal."], "caution": "The crystal's structure or ground state is in some doubt; see the notes after the results.", "values": {"mean_charges_e": {"Gd": 1.53, "Ag": -0.43, "Ge": -1.29, "Si": -0.73}, "mean_basin_volumes_Å3": {"Gd": 18.1, "Ag": 20.9, "Ge": 24.8, "Si": 20.8}}, "structure": {"cell": {"a": 7.162, "c": 4.22}, "sites": [["Gd", "3f", 0.4159, 0, 0], ["Ag", "3g", 0.7568, 0, 0.5], ["Ge", "2d", "1/3", "2/3", 0.5], ["Si", "1a", 0, 0, 0]], "relaxed_in": "r²SCAN", "starting_structure": "a calculated one from the Open Quantum Materials Database"}, "ground_state": {"method": "r²SCAN", "program": "our DFT code", "energy_above_hull_meV_per_atom": 0, "magnetic_order": "antiferromagnetic", "kind_of_order_is_decided_in_this_method": false}, "notes_on_the_results": {"notes": ["The remaining notes are on the crystal's structure and ground state.", "The magnetic order is undecided, since the lowest states are too close to rank with confidence."]}, "run_times": {"this_property": ["Our DFT code, r²SCAN single point with Bader charges (18 atoms, 288 k-points, spin-polarised): 89 s on 16 vCPUs (AMD EPYC)."]}}